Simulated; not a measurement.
{"formula": "Na6ZnS4", "space_group": "P6_3mc", "property": "band gap", "method": {"name": "HSE06, without phonons or spin–orbit coupling, but for the values that name the coupling", "program": "dft", "known_error": "In our tests on 150 semiconductors to which it gave 1 to 4 eV, HSE06 missed the measured gap by 0.3 eV on average, and was up to about 1 eV too narrow in ionic ones."}, "structure": {"cell": {"a": 8.889, "c": 6.867}, "sites": [["Na", "6c", 0.1475, 0.8525, 0], ["Na", "6c", 0.4699, 0.5301, 0.327], ["Zn", "2b", "1/3", "2/3", 0.7101], ["S", "2b", "1/3", "2/3", 0.0549], ["S", "6c", 0.188, 0.812, 0.6033]], "relaxed_in": "r²SCAN", "starting_structure": "a calculated one from the Materials Project"}, "values": {"band_gap_eV": 3.24, "gap_type": "direct", "valence_top_at": "Γ", "conduction_bottom_at": "Γ", "least_direct_gap_eV": 3.24, "band_gap_with_spin_orbit_eV": 3.24}, "measured": ["Measured: band gap 3.47 eV (diffuse reflectance)."], "ground_state": {"method": "r²SCAN", "program": "dft", "energy_above_hull_meV_per_atom": 0, "band_gap_eV": 2.75, "magnetic_order": "none"}, "notes_on_the_results": {"notes": ["Spin–orbit coupling doesn't change the gap in r²SCAN on this structure, and so is taken not to change HSE06's."]}, "run_times": {"this_property": ["HSE06 single point with band energies (22 atoms, 36 k-points, bands at 2 k-points): 38 s on 16 vCPUs (AMD EPYC).", "r²SCAN+SOC single point with band energies (22 atoms, 36 k-points, with a search for the band edges over many further k-points): 70 s on 16 vCPUs (AMD EPYC).", "Together these used 29 vCPU-minutes.", "Of these, the runs added for a study of the band edges with spin–orbit coupling (methods run: r²SCAN+SOC) used 19 vCPU-minutes.", "A calculation may also rest on runs that weren't added for it."]}}